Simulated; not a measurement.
{"formula": "Ti2WGa2", "space_group": "P4/mbm", "property": "orbital make-up of the electronic states", "method": {"name": "r²SCAN, with Löwdin's projections of the states", "program": "our DFT code", "known_error": "In our tests on 61 crystals, our DFT code and VASP agreed within 0.05 eV on a centre and 1 point on a share nine times in ten, but another choice of orbitals often changes a share by 10 to 60% of itself, and typically moves a centre by 0.1 eV, or by 0.3 for an early metal's d and 0.7 for a metal's p."}, "notes": ["Our DFT code projects the states on free atoms' orbitals, made orthogonal by Löwdin's method, and our own script averages over energy, so counts and shares are approximate.", "A shell's centre is the mean energy of the middle 80% of its filled states, over all its element's atoms, and its marks are the means around their 10% and 90% points. Its count includes its share of the bonds, so a formally empty shell has one too.", "Energies are from the Fermi level, and states are counted down to −17 eV. A shell may have gaps between its marks, so its centre is a mean and needn't be a level. Weight in a distant band can pull a mark far out, and the centre too.", "Densities of states are of both spins, and are converged to about 5%, except beside narrow peaks and in dips. Those at the Fermi level are averaged over about 0.1 eV, so beside a steep edge they take in its tail.", "The rest of the states lies in shells that aren't named, such as most elements' outer s, or in no orbital, as between the atoms. Most metals' empty p shells aren't projected on, so their neighbours' counts and shares take in part of that weight.", "These states are calculated without spin–orbit coupling, which would split W 5d."], "structure": {"cell": {"a": 6.764, "c": 3.398}, "sites": [["Ti", "4g", 0.1771, 0.6771, 0], ["W", "2b", 0, 0, 0.5], ["Ga", "4h", 0.3729, 0.8729, 0.5]], "relaxed_in": "r²SCAN", "starting_structure": "a calculated one from the Alexandria database"}, "values": {"filled_shells": {"Ti 3d": {"electrons_per_atom": 2.9, "centre_eV": -1.41, "lower_mark_eV": -4.5, "upper_mark_eV": -0.3}, "W 5d": {"electrons_per_atom": 5.0, "centre_eV": -1.54, "lower_mark_eV": -4.0, "upper_mark_eV": -0.4}, "Ga 4s": {"electrons_per_atom": 1.1, "centre_eV": -6.89, "lower_mark_eV": -9.1, "upper_mark_eV": -3.3}, "Ga 4p": {"electrons_per_atom": 2.5, "centre_eV": -2.7, "lower_mark_eV": -6.5, "upper_mark_eV": -0.8}}, "states_at_the_fermi_level_per_eV_per_atom": 0.56, "mean_states_per_eV_per_atom_in_ranges_from_the_fermi_level": {"−1.5 to 0 eV": 1.09, "−0.3 to 0 eV": 0.71, "0 to 0.3 eV": 0.45, "0 to 1.5 eV": 0.45}, "shares_at_the_fermi_level_percent": {"Ti 3d": 57, "W 5d": 29, "Ga 4p": 7, "the rest": 6}, "states_at_the_fermi_level_per_eV_per_atom_of_its_element": {"Ti 3d": 0.8, "W 5d": 0.83, "Ga 4s": 0.002, "Ga 4p": 0.1}}, "ground_state": {"method": "r²SCAN", "program": "our DFT code", "energy_above_hull_meV_per_atom": 77, "magnetic_order": "none"}, "notes_on_the_results": {"notes": ["Within 1.5 eV of the Fermi level the density of states, per eV and atom and averaged over about 0.1 eV, is highest (1.60) at −0.85 eV. It stays above half of that from −1.93 to −0.38 eV, which reaches beyond those 1.5 eV. Within 1.5 eV of the Fermi level it is lowest (0.32) at +0.45 eV."]}, "run_times": {"this_property": ["Our DFT code, r²SCAN single point with density of states (10 atoms, 396 k-points, 1,900-point k-mesh for the density of states): 16 s on 16 vCPUs (AMD EPYC)."]}}